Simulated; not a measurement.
{"formula": "AgAu4Zn2Al", "space_group": "R-3m", "property": "Bader charges", "method": {"name": "r²SCAN, with Bader's analysis of the density", "program": "our DFT code", "known_error": "In our tests on over 100 crystals, our DFT code's and VASP's mean charges of an element differed by 0.01 e in the median, and by about 0.3 e at most, in perchlorates, where our DFT code's match a calculation with all the electrons."}, "notes": ["Sites are numbered by element in the order of the structure's list, and are given only where an element's atoms differ by 0.05 e or more.", "A Bader charge is not an oxidation state: in a salt it's usually smaller, and in an alloy it also counts how the atoms share the space.", "Our own script averages the atoms' charges, and gives any maximum of the density on a bond between two like atoms of a non-metal or metalloid to those atoms.", "Electrons between the atoms, as in an electride, count as an atom's unless the density has a maximum there.", "The values leave out spin–orbit coupling."], "structure": {"cell": {"a": 4.497, "c": 22.266}, "sites": [["Ag", "3a", 0, 0, 0], ["Au", "6c", 0, 0, 0.1322], ["Au", "6c", 0, 0, 0.3839], ["Zn", "6c", 0, 0, 0.2577], ["Al", "3b", 0, 0, 0.5]], "relaxed_in": "r²SCAN", "starting_structure": "a calculated one from the Alexandria database"}, "values": {"mean_charges_e": {"Ag": 0.17, "Au": -0.85, "Zn": 0.62, "Al": 1.98}, "charges_of_unlike_sites_e": {"Au1": -0.92, "Au2": -0.77}, "mean_basin_volumes_Å3": {"Ag": 15.7, "Au": 21.2, "Zn": 11.7, "Al": 6.2}}, "ground_state": {"method": "r²SCAN", "program": "our DFT code", "energy_above_hull_meV_per_atom": 22, "magnetic_order": "none"}, "run_times": {"this_property": ["Our DFT code, r²SCAN single point with Bader charges (8 atoms, 864 k-points): 23 s on 4 vCPUs (AMD EPYC)."]}}